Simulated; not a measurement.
{"material": "amorphous SiO₂/largely crystalline HfO₂ with an oxide layer of 75% V and 25% Dy", "family": "dipole layers between amorphous silica and largely crystalline hafnia", "design": {"dopant": "V", "codopant": "Dy", "share": 25}, "added_cations_1e14_per_cm2": {"Dy": 1.81, "V": 5.44}, "method": "Learned potentials made this structure. NEP89 quenched the two films, and PET-MAD relaxed them, and then, with every mass set to 25 u, melted the middle of the stack at 5000 K, held it at 3200 K for 4.5 ps, cooled it to 1400 K in 9 ps and then to 100 K, and relaxed it. r²SCAN in our DFT code at 500 eV (PAW, Γ point, dipole correction) then relaxed it for up to 12 steps, towards 0.12 eV/Å. Atoms tagged 0 stayed where the potentials put them, and those tagged 2 moved as one body. The undoped stacks' and crystalline oxides' values were calculated beforehand in our DFT code, with the same PAW files. A threshold shift is the vacuum step of a blank, which is the same stack with a layer of HfO₂, less this stack's. The learned potential is poor for open 4f shells, so it melted Y in place of Dy, and only the DFT relaxation tells the two apart. There Dy is trivalent, with its 4f electrons held in the core, so their levels are left out of the gap.", "check_against_measurements": "This method missed its check: for six elements, differences between mean shifts were 0.32 V off, where 0.25 was allowed and predicting no change gives 0.44. That supports a large change's direction, and not its size. The other quantities are unchecked. Measured with Dy alone, in other stacks: about −0.25 V from a 1 nm cap, of which an unknown share reached the interface (Van Elshocht et al., Journal of Vacuum Science and Technology B 27, 209, 2009). No measured shift was compared for V.", "limits": "There is no silicon channel, gate metal or fixed charge, and the layer was put at the interface by hand. The potentials have no explicit long-range electrostatics. PET-MAD's energies favour large dipoles more than r²SCAN's do, so it probably exaggerates differences between layers. The slab's free faces can set its gap. The melt's height is fixed by an assumed volume for each oxide, which the added thickness mostly repeats.", "note": "This is one small glass. Its step scatters from glass to glass by 0.6 to 1.2 V, depending on the layer, so only the mean of many is a prediction. A state's shares are as our DFT code divides it among the atoms, and another division would give other shares.", "caution": "Some of these results are doubtful; see the notes after them.", "zero_of_the_shifts": "The blank only adds HfO₂ to HfO₂, which should shift nothing, yet its vacuum step lies 0.26 ± 0.05 V from that of the stack with no layer, for an unknown cause. So the zero of these shifts is unsure by about that much, and those from the blank were mostly more negative than the measured ones. This layer's mean shift is negative from the blank and positive from the stack with no layer, so the calculation doesn't show which way it moves a threshold.", "threshold_shift_of_all_cells_V": {"mean": -0.246, "standard_error": 0.07, "cells": 124, "mean_from_the_stack_with_no_layer": 0.017}, "r2SCAN": {"vacuum_step_hafnia_less_silica_eV": -1.61, "slab_gap_eV": 2.199, "highest_filled_state_shares": {"O": 0.95, "Si": 0.0, "Hf": 0.04, "Dy": 0.0, "V": 0.0}, "lowest_empty_state_shares": {"O": 0.26, "Si": 0.0, "Hf": 0.04, "Dy": 0.0, "V": 0.7}, "threshold_shift_V": -0.215, "largest_force_left_eV_per_angstrom": 0.095, "dopants": {"Dy": {"effective_coordination_number": 5.0, "oxygen_bond_angstrom": 2.235, "share_of_its_oxygens_on_Si": 0.09, "share_of_its_oxygens_on_Hf": 0.45}, "V": {"effective_coordination_number": 3.77, "oxygen_bond_angstrom": 1.717, "share_of_its_oxygens_on_Si": 0.09, "share_of_its_oxygens_on_Hf": 0.52}}, "Si_O_Si_bridges": 46, "oxygens_on_one_Si": 4, "O_O_bonds": 0}, "structure_from_the_learned_potentials": {"cell_angstrom": [10.5, 10.5, 30.0], "elements": "O Si O O O O O O Si Si O O O Si O O O Si O O Si O O O Si Si O Si Si Si Si O O O O O O Si Si O Si O Si O O O O O Si Si O O O Si O O O Si O O Si O Si O O Si Si O O O O O Hf O O O Hf O O O O O O O O O Hf O Hf O O O O O O O Hf O O O O O Hf O Hf O O O Hf O Hf Hf Hf O O O Hf O Hf Hf O O O Hf Hf O Hf O Hf O O Hf O O O Hf O Hf Hf Hf O Hf O O Dy V Dy O O O O V O O O V O O O O O O V O O V V O O O", "tags": "11000011000111110101000110110001100010001001010111000100100101010110100021211122221122221212212211122111121222221212111121122122212211111212211111111111111111111111111111", "positions_angstrom": [[0.78, 4.804, 11.447], [0.815, 1.094, 9.393], [7.84, 9.416, 5.747], [8.157, 5.403, 7.537], [1.144, 0.239, 5.994], [3.814, 4.537, 5.735], [6.763, 8.707, 10.293], [6.954, 0.843, 9.69], [5.002, 1.686, 6.27], [2.759, 5.348, 6.697], [5.724, 2.92, 5.524], [3.806, 1.104, 12.302], [4.64, 10.231, 10.108], [4.307, 10.187, 11.704], [8.96, 3.921, 12.34], [6.073, 7.149, 12.335], [7.448, 3.324, 9.045], [9.676, 5.021, 11.439], [1.737, 1.59, 8.116], [3.072, 9.141, 11.924], [8.158, 5.497, 5.909], [0.932, 2.723, 5.796], [3.029, 6.828, 6.116], [9.215, 5.023, 9.887], [9.579, 8.078, 11.727], [9.995, 9.21, 8.8], [9.668, 8.472, 10.172], [1.603, 3.437, 11.316], [6.322, 9.556, 6.313], [4.019, 7.942, 6.732], [8.679, 4.283, 8.587], [5.104, 5.434, 10.101], [9.384, 6.513, 11.995], [1.177, 5.092, 6.596], [6.14, 9.698, 7.931], [0.122, 8.522, 5.751], [0.498, 8.583, 12.291], [4.744, 5.787, 8.594], [5.435, 4.437, 5.978], [9.903, 0.354, 8.849], [4.582, 4.067, 10.858], [5.652, 0.36, 5.653], [0.051, 3.935, 6.374], [5.749, 10.147, 15.287], [9.838, 3.474, 7.769], [5.319, 2.77, 10.304], [8.956, 8.503, 7.787], [1.407, 10.404, 10.367], [1.548, 9.722, 11.849], [6.297, 2.224, 9.152], [4.578, 7.365, 8.168], [5.369, 8.294, 5.9], [9.338, 4.465, 5.42], [6.726, 8.585, 11.917], [8.583, 6.984, 5.509], [2.973, 9.179, 6.641], [0.751, 2.394, 10.376], [1.333, 9.26, 6.598], [5.412, 1.902, 7.815], [1.92, 2.872, 12.806], [9.041, 8.372, 6.165], [5.68, 9.704, 12.444], [1.845, 1.586, 6.496], [8.256, 8.764, 12.417], [5.596, 4.886, 7.541], [2.525, 1.443, 13.281], [6.125, 9.961, 9.492], [3.397, 1.702, 6.087], [6.243, 2.19, 13.877], [3.217, 5.222, 8.28], [0.969, 8.95, 8.155], [6.674, 5.241, 5.28], [6.485, 7.79, 24.294], [1.347, 0.374, 12.951], [10.441, 6.051, 24.667], [1.416, 2.628, 20.639], [0.274, 0.863, 20.592], [1.826, 0.738, 19.012], [2.383, 9.548, 24.715], [5.188, 9.539, 24.664], [2.701, 4.292, 22.89], [10.482, 4.303, 22.704], [0.234, 5.341, 16.364], [2.873, 2.454, 17.329], [2.384, 6.042, 24.708], [7.957, 0.793, 22.903], [6.483, 0.79, 24.291], [7.629, 9.544, 24.72], [0.123, 4.232, 20.602], [10.488, 0.794, 22.707], [6.878, 5.29, 14.106], [10.433, 2.555, 24.658], [2.707, 0.792, 22.899], [1.321, 9.566, 20.839], [5.238, 7.784, 22.706], [7.96, 7.797, 22.91], [2.848, 9.483, 19.395], [4.139, 2.544, 21.111], [9.611, 0.446, 19.015], [5.231, 4.289, 22.698], [2.377, 2.546, 24.709], [5.719, 7.107, 16.531], [8.217, 9.461, 19.389], [9.307, 9.515, 21.12], [2.269, 0.764, 16.607], [10.49, 7.808, 22.715], [1.512, 4.352, 18.736], [7.954, 4.298, 22.897], [3.822, 6.041, 23.181], [7.624, 2.544, 24.709], [9.072, 6.047, 23.194], [1.234, 4.296, 24.287], [2.85, 6.102, 19.245], [5.237, 0.786, 22.703], [1.706, 7.831, 19.065], [5.186, 6.035, 24.659], [5.427, 7.823, 20.623], [6.504, 10.001, 20.482], [0.3, 7.786, 20.605], [8.044, 6.136, 19.47], [5.182, 2.542, 24.656], [9.37, 7.761, 19.14], [7.674, 10.036, 17.518], [1.239, 7.797, 24.297], [1.234, 0.796, 24.292], [6.866, 7.849, 19.105], [3.823, 9.543, 23.186], [7.629, 6.04, 24.718], [9.067, 2.548, 23.184], [6.756, 4.566, 18.865], [10.439, 9.555, 24.678], [3.818, 2.543, 23.18], [7.909, 2.311, 18.068], [4.051, 4.319, 19.232], [4.517, 0.917, 19.313], [9.241, 0.914, 17.039], [5.912, 2.056, 16.613], [6.479, 4.291, 24.286], [2.94, 2.559, 19.263], [9.076, 9.547, 23.198], [2.708, 7.795, 22.902], [5.487, 4.29, 20.586], [4.097, 6.14, 20.983], [9.291, 6.002, 21.071], [5.574, 9.108, 17.235], [6.415, 1.189, 15.219], [8.076, 3.407, 14.144], [10.347, 2.7, 16.928], [6.609, 6.036, 20.892], [5.279, 4.453, 16.625], [9.479, 4.707, 18.853], [6.92, 3.456, 17.397], [4.25, 7.859, 19.015], [7.94, 4.144, 16.296], [9.456, 2.565, 21.07], [4.592, 5.891, 16.232], [1.34, 5.964, 20.706], [4.995, 4.399, 12.389], [6.515, 2.313, 20.567], [3.023, 3.824, 10.663], [3.217, 6.106, 17.192], [8.203, 1.346, 15.287], [5.563, 5.781, 13.289], [3.446, 9.833, 17.37], [2.904, 1.299, 14.812], [5.503, 1.001, 20.722], [0.146, 4.271, 17.527], [4.048, 9.419, 21.075], [4.314, 6.107, 14.417], [0.407, 0.117, 16.429]]}, "structure_after_r2SCAN": {"cell_angstrom": [10.5, 10.5, 30.0], "elements": "O Si O O O O O O Si Si O O O Si O O O Si O O Si O O O Si Si O Si Si Si Si O O O O O O Si Si O Si O Si O O O O O Si Si O O O Si O O O Si O O Si O Si O O Si Si O O O O O Hf O O O Hf O O O O O O O O O Hf O Hf O O O O O O O Hf O O O O O Hf O Hf O O O Hf O Hf Hf Hf O O O Hf O Hf Hf O O O Hf Hf O Hf O Hf O O Hf O O O Hf O Hf Hf Hf O Hf O O Dy V Dy O O O O V O O O V O O O O O O V O O V V O O O", "tags": "11000011000111110101000110110001100010001001010111000100100101010110100021211122221122221212212211122111121222221212111121122122212211111212211111111111111111111111111111", "positions_angstrom": [[0.823, 4.851, 11.397], [0.808, 1.115, 9.403], [7.84, 9.416, 5.747], [8.157, 5.403, 7.537], [1.144, 0.239, 5.994], [3.814, 4.537, 5.735], [6.735, 8.724, 10.31], [6.948, 0.851, 9.694], [5.002, 1.686, 6.27], [2.759, 5.348, 6.697], [5.724, 2.92, 5.524], [3.851, 1.153, 12.378], [4.639, 10.272, 10.143], [4.32, 10.237, 11.744], [9.056, 3.993, 12.399], [6.043, 7.185, 12.366], [7.448, 3.324, 9.045], [9.719, 5.065, 11.428], [1.737, 1.59, 8.116], [3.078, 9.199, 11.962], [8.158, 5.497, 5.909], [0.932, 2.723, 5.796], [3.029, 6.828, 6.116], [9.197, 5.028, 9.897], [9.587, 8.131, 11.744], [9.995, 9.21, 8.8], [9.678, 8.495, 10.184], [1.622, 3.465, 11.3], [6.322, 9.556, 6.313], [4.019, 7.942, 6.732], [8.679, 4.283, 8.587], [5.117, 5.448, 10.102], [9.446, 6.558, 11.993], [1.177, 5.092, 6.596], [6.14, 9.698, 7.931], [0.122, 8.522, 5.751], [0.475, 8.684, 12.337], [4.744, 5.787, 8.594], [5.435, 4.437, 5.978], [9.903, 0.354, 8.849], [4.611, 4.102, 10.899], [5.652, 0.36, 5.653], [0.051, 3.935, 6.374], [6.057, 10.562, 15.599], [9.838, 3.474, 7.769], [5.353, 2.803, 10.346], [8.956, 8.503, 7.787], [1.392, 10.473, 10.44], [1.56, 9.8, 11.923], [6.288, 2.234, 9.162], [4.578, 7.365, 8.168], [5.369, 8.294, 5.9], [9.338, 4.465, 5.42], [6.713, 8.613, 11.932], [8.583, 6.984, 5.509], [2.973, 9.179, 6.641], [0.752, 2.441, 10.357], [1.333, 9.26, 6.598], [5.412, 1.902, 7.815], [1.911, 2.909, 12.802], [9.041, 8.372, 6.165], [5.689, 9.741, 12.484], [1.845, 1.586, 6.496], [8.245, 8.777, 12.426], [5.596, 4.886, 7.541], [2.581, 1.535, 13.356], [6.11, 9.977, 9.494], [3.397, 1.702, 6.087], [6.542, 2.507, 14.157], [3.217, 5.222, 8.28], [0.969, 8.95, 8.155], [6.674, 5.241, 5.28], [6.942, 8.291, 24.58], [1.438, 0.407, 13.088], [10.898, 6.552, 24.953], [1.857, 3.13, 20.907], [0.698, 1.359, 20.868], [2.225, 1.221, 19.316], [2.84, 10.048, 25.001], [5.645, 10.04, 24.95], [3.159, 4.793, 23.177], [10.939, 4.804, 22.99], [0.605, 5.874, 16.659], [3.245, 2.869, 17.547], [2.841, 6.542, 24.994], [8.414, 1.294, 23.189], [6.94, 1.291, 24.577], [8.086, 10.045, 25.006], [0.555, 4.718, 20.882], [10.945, 1.295, 22.993], [6.968, 5.394, 14.111], [10.89, 3.056, 24.944], [3.164, 1.293, 23.185], [1.747, 10.056, 21.134], [5.695, 8.285, 22.992], [8.417, 8.298, 23.196], [3.259, 9.976, 19.685], [4.573, 3.035, 21.386], [9.983, 0.974, 19.307], [5.688, 4.79, 22.984], [2.834, 3.047, 24.995], [5.957, 7.576, 16.598], [8.618, 9.968, 19.675], [9.738, 10.012, 21.396], [2.658, 1.181, 16.814], [10.947, 8.309, 23.001], [1.92, 4.82, 18.983], [8.411, 4.799, 23.184], [4.279, 6.542, 23.467], [8.082, 3.044, 24.995], [9.529, 6.548, 23.48], [1.691, 4.797, 24.573], [3.259, 6.583, 19.517], [5.694, 1.287, 22.989], [2.119, 8.323, 19.359], [5.644, 6.536, 24.945], [5.842, 8.308, 20.904], [6.927, 10.505, 20.787], [0.716, 8.284, 20.886], [8.466, 6.633, 19.758], [5.64, 3.043, 24.942], [9.775, 8.264, 19.43], [8.051, 10.525, 17.811], [1.697, 8.298, 24.583], [1.691, 1.297, 24.578], [7.265, 8.342, 19.369], [4.28, 10.044, 23.472], [8.086, 6.541, 25.004], [9.524, 3.048, 23.47], [7.146, 5.093, 19.111], [10.896, 10.056, 24.964], [4.275, 3.044, 23.466], [8.281, 2.855, 18.312], [4.452, 4.8, 19.51], [4.929, 1.409, 19.596], [9.603, 1.427, 17.333], [6.26, 2.523, 16.9], [6.937, 4.792, 24.572], [3.353, 3.024, 19.493], [9.533, 10.048, 23.484], [3.165, 8.296, 23.188], [5.901, 4.799, 20.855], [4.537, 6.627, 21.256], [9.728, 6.503, 21.352], [5.958, 9.493, 17.533], [6.749, 1.586, 15.541], [8.378, 3.705, 14.333], [10.684, 3.228, 17.161], [7.046, 6.532, 21.182], [5.602, 4.934, 16.913], [9.891, 5.211, 19.126], [7.268, 3.97, 17.619], [4.664, 8.33, 19.284], [8.235, 4.624, 16.452], [9.895, 3.068, 21.353], [4.857, 6.31, 16.418], [1.775, 6.446, 20.976], [4.967, 4.486, 12.445], [6.944, 2.824, 20.826], [3.058, 3.824, 10.676], [3.542, 6.58, 17.445], [8.543, 1.748, 15.56], [5.59, 5.838, 13.371], [3.848, 10.295, 17.652], [2.994, 1.56, 14.894], [5.932, 1.52, 21.0], [0.542, 4.774, 17.793], [4.479, 9.899, 21.349], [4.468, 6.248, 14.604], [0.773, 0.615, 16.773]]}, "notes_on_the_results": {"known_limit": "Where our DFT code holds a lanthanide's 4f shell in the core, it uses pslibrary's PAW files with an added f projector. That projector was set by agreement with VASP, so a repeat in VASP isn't wholly independent. "}, "run_times": ["melt and quench of 2 cells with the learned potential PET-MAD, 64 runs (170 atoms): 2,067 to 5,485 s each on 4 vCPUs (AMD EPYC, Intel Xeon).", "r²SCAN relaxation in our DFT code, 127 runs (170 atoms): 118 to 1,572 s each on 16 vCPUs (AMD EPYC, Intel Xeon).", "HSE06 single point in our DFT code, 4 runs (170 atoms): 917 to 1,765 s each on 16 vCPUs (AMD EPYC, Intel Xeon)."]}